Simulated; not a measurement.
{"formula": "Ni9Zn2Ga", "space_group": "P4/mmm", "property": "orbital make-up of the electronic states", "method": {"name": "r²SCAN, with Löwdin's projections of the states", "program": "our DFT code", "known_error": "In our tests on 61 crystals, our DFT code and VASP agreed within 0.05 eV on a centre and 1 point on a share nine times in ten, but another choice of orbitals often changes a share by 10 to 60% of itself, and typically moves a centre by 0.1 eV, or by 0.3 for an early metal's d and 0.7 for a metal's p."}, "notes": ["Our DFT code projects the states on free atoms' orbitals, made orthogonal by Löwdin's method, and our own script averages over energy, so counts and shares are approximate.", "A shell's centre is the mean energy of the middle 80% of its filled states, over all its element's atoms, and its marks are the means around their 10% and 90% points. Its count includes its share of the bonds, so a formally empty shell has one too.", "In our tests against measurement (in arXiv:1505.05245 and arXiv:2007.11150), r²SCAN put the d states of Zn and Cd 1.6 to 3.2 eV too high.", "Energies are from the Fermi level, and states are counted down to −12 eV, or −17 for Zn 3d, Ga 4s and Ga 4p. A shell may have gaps between its marks, so its centre is a mean and needn't be a level. Weight in a distant band can pull a mark far out, and the centre too.", "Densities of states are of both spins, and are converged to about 5%, except beside narrow peaks and in dips. Those at the Fermi level are averaged over about 0.1 eV, so beside a steep edge they take in its tail.", "The rest of the states lies in shells that aren't named, such as most elements' outer s, or in no orbital, as between the atoms. Most metals' empty p shells aren't projected on, so their neighbours' counts and shares take in part of that weight.", "The remaining notes are on the crystal's structure and ground state.", "r²SCAN can give a metal moments that are too large, or that the real one lacks, and can choose the wrong order."], "structure": {"cell": {"a": 3.539, "c": 10.582}, "sites": [["Ni", "1a", 0, 0, 0], ["Ni", "2e", 0, 0.5, 0.5], ["Ni", "2g", 0, 0, 0.3333], ["Ni", "4i", 0, 0.5, 0.1666], ["Zn", "2h", 0.5, 0.5, 0.3337], ["Ga", "1c", 0.5, 0.5, 0]], "relaxed_in": "r²SCAN", "starting_structure": "a calculated one from the Alexandria database"}, "values": {"filled_shells": {"Ni 3d": {"electrons_per_atom": 8.9, "centre_eV": -1.9, "lower_mark_eV": -3.7, "upper_mark_eV": -0.6}, "Zn 3d": {"electrons_per_atom": 10.0, "centre_eV": -7.25, "lower_mark_eV": -7.5, "upper_mark_eV": -6.5}, "Ga 4s": {"electrons_per_atom": 1.3, "centre_eV": -7.56, "lower_mark_eV": -9.9, "upper_mark_eV": -2.5}, "Ga 4p": {"electrons_per_atom": 2.6, "centre_eV": -4.35, "lower_mark_eV": -7.5, "upper_mark_eV": -1.8}}, "states_at_the_fermi_level_per_eV_per_atom": 0.65, "mean_states_per_eV_per_atom_in_ranges_from_the_fermi_level": {"−1.5 to 0 eV": 2.02, "−0.3 to 0 eV": 0.7, "0 to 0.3 eV": 0.62, "0 to 1.5 eV": 0.44}, "shares_at_the_fermi_level_percent": {"Ni 3d": 78, "Ga 4p": 2, "Ga 4s": 2, "Zn 3d": 1, "the rest": 17}, "states_at_the_fermi_level_per_eV_per_atom_of_its_element": {"Ni 3d": 0.68, "Zn 3d": 0.026, "Ga 4s": 0.15, "Ga 4p": 0.15}}, "ground_state": {"method": "r²SCAN", "program": "our DFT code", "energy_above_hull_meV_per_atom": 16, "magnetic_order": "ferromagnetic"}, "notes_on_the_results": {"notes": ["Within 1.5 eV of the Fermi level the density of states, per eV and atom and averaged over about 0.1 eV, is highest (2.84) at −1.30 eV. It stays above half of that from −1.83 to −0.43 eV, which reaches beyond those 1.5 eV. Within 1.5 eV of the Fermi level it is lowest (0.25) at +1.10 eV."]}, "run_times": {"this_property": ["Our DFT code, r²SCAN single point with density of states (12 atoms, 400 k-points, 2,527-point k-mesh for the density of states, spin-polarised): 1.8 min on 16 vCPUs (Intel Xeon)."]}}